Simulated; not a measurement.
{"formula": "C6H11N7O4", "space_group": "P-1", "property": "Bader charges", "method": {"name": "r²SCAN+rVV10, with Bader's analysis of the density", "program": "our DFT code", "known_error": "In our tests on over 100 crystals, our DFT code's and VASP's mean charges of an element differed by 0.01 e in the median, and by about 0.3 e at most, in perchlorates, where our DFT code's match a calculation with all the electrons."}, "notes": ["Sites are numbered by element in the order of the structure's list, and are given only where an element's atoms differ by 0.05 e or more.", "A Bader charge is not an oxidation state: in a salt it's usually smaller, and in an alloy it also counts how the atoms share the space.", "Our own script averages the atoms' charges, and gives any maximum of the density on a bond between two like atoms of a non-metal or metalloid to those atoms.", "The remaining notes are on the crystal's structure and ground state.", "In a crystal of molecules, the gap in r²SCAN+rVV10 was typically 35 to 45% narrower than by G₀W₀ in our tests."], "structure": {"cell": {"a": 6.569, "b": 7.827, "c": 10.397, "alpha": 70.99, "beta": 85.46, "gamma": 67.63}, "sites": [["C", "2i", 0.1264, 0.2418, 0.4558], ["C", "2i", 0.1908, 0.0765, 0.7047], ["C", "2i", 0.2254, 0.053, 0.4464], ["C", "2i", 0.2995, 0.8948, 0.5644], ["C", "2i", 0.3561, 0.3644, 0.9935], ["C", "2i", 0.3741, 0.7821, 0.3861], ["H", "2i", 0.0268, 0.9407, 0.8999], ["H", "2i", 0.0468, 0.3724, 0.608], ["H", "2i", 0.0965, 0.1536, 0.9796], ["H", "2i", 0.1072, 0.624, 0.9041], ["H", "2i", 0.2121, 0.4748, 0.8025], ["H", "2i", 0.2234, 0.0544, 0.2372], ["H", "2i", 0.2011, 0.4658, 0.1476], ["H", "2i", 0.3752, 0.8906, 0.9536], ["H", "2i", 0.4704, 0.2913, 0.1876], ["H", "2i", 0.4565, 0.5878, 0.589], ["H", "2i", 0.4452, 0.7732, 0.1299], ["O", "2i", 0.0523, 0.4002, 0.3608], ["O", "2i", 0.0614, 0.1411, 0.074], ["O", "2i", 0.1649, 0.0999, 0.8207], ["O", "2i", 0.4392, 0.6673, 0.3189], ["N", "2i", 0.1154, 0.2392, 0.591], ["N", "2i", 0.2024, 0.4905, 0.8957], ["N", "2i", 0.2747, 0.9799, 0.3372], ["N", "2i", 0.2871, 0.8976, 0.6923], ["N", "2i", 0.3429, 0.3828, 0.117], ["N", "2i", 0.3909, 0.7306, 0.5261], ["N", "2i", 0.4794, 0.7828, 0.0312]], "relaxed_in": "r²SCAN+rVV10", "starting_structure": "a measured one from the Crystallography Open Database"}, "values": {"mean_charges_e": {"C": 1.43, "H": 0.53, "O": -1.27, "N": -1.33}, "charges_of_unlike_sites_e": {"C1": 1.4, "C2": 1.9, "C3": 0.41, "C4": 1.06, "C5": 1.85, "C6": 1.94, "H1": 0.62, "H2": 0.53, "H3": 0.63, "H4": 0.51, "H5": 0.48, "H6": 0.53, "H7": 0.48, "H8": 0.5, "H9": 0.51, "H10": 0.54, "H11": 0.51}, "mean_basin_volumes_Å3": {"C": 5.3, "H": 2.5, "O": 17.6, "N": 14.8}}, "ground_state": {"method": "r²SCAN+rVV10", "program": "our DFT code", "energy_above_hull_meV_per_atom": 43, "magnetic_order": "none"}, "notes_on_the_results": {"notes": ["The remaining notes are on the crystal's structure and ground state.", "Its volume ends 6% smaller than in the measured structure from which it began. The calculation leaves out thermal and zero-point expansion."]}, "run_times": {"this_property": ["Our DFT code, r²SCAN+rVV10 single point with Bader charges (56 atoms, 100 k-points): 41 s on 16 vCPUs (Intel Xeon)."]}}